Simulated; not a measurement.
{"formula": "WSe2", "space_group": "C2/m", "property": "optical response and colour of a metal", "method": {"name": "r²SCAN+rVV10", "program": "dft", "known_error": "In our tests on 21 metals, its reflectance near 633 nm missed the measured one by 4 percentage points in the median, but by 19 to 28 in copper, TiN and AuAl₂, and in an earlier test by 38 in VN."}, "notes": ["The spectrum is that of independent particles, without local fields or spin–orbit coupling. The free electrons' damping isn't calculated, but taken as 0.1 eV. The transitions between bands are smeared by 0.1 eV, and their lifetimes, which would smooth peaks and dips, are left out.", "A reflectance is a flat surface's at normal incidence, and the colour is that of its mirror reflection in daylight. They and ε are means over polarisations. The film is free-standing and has that mean ε, and the sunlight is AM1.5G. The sphere is far smaller than the wavelength, and a value for a range is a mean over photon energy. The dip is the lowest clear local minimum from 390 to 750 nm, and its place is only rough.", "Local fields would change ε most for light polarised perpendicular to its layers."], "caution": "Some of these results are doubtful; see the notes after them.", "values": {"unscreened_plasma_energy_of_free_electrons_eV": null, "polarisation_of_plasmon_and_onset": "none, as they are those of the mean ε", "lowest_plasmon_eV": null, "interband_onset_eV": null, "reflectance_percent": {"450 nm": 34, "550 nm": 32, "633 nm": 33, "650 nm": 32}, "permittivity_at_633_nm": {"ε1": 9.1, "ε2": 5.9}, "dip_in_reflectance": {"wavelength_nm": 700, "reflectance_percent": 31}, "interband_ε2": {"0.5 eV": 24, "0.75 eV": 19, "1 eV": 12, "1.25 eV": 7.9, "1.5 eV": 7.5, "2 eV": 5.9, "3 eV": 8.0, "5 eV": 12}, "colour_CIELAB": {"L*": 63, "a*": 2, "b*": -3, "C*": 3}, "sunlight_absorbed_by_an_opaque_piece_percent": 64, "daylight_through_a_10_nm_film_percent": 52, "width_of_hyperbolic_range_eV": 0.0, "absorption_of_a_small_sphere_in_water_um2_per_um3": {"400 to 700 nm": 6.8, "700 to 1350 nm": 4.8}, "mean_interband_ε2_from_800_to_2500_nm": 13}, "structure": {"cell": {"a": 13.57, "b": 3.297, "c": 5.905, "beta": 102.6}, "sites": [["W", "4i", 0.2437, 0, 0.3078], ["Se", "4i", 0.1451, 0, 0.8701], ["Se", "4i", 0.3916, 0, 0.6567]], "relaxed_in": "r²SCAN+rVV10", "starting_structure": "a calculated one from the Alexandria database"}, "ground_state": {"method": "r²SCAN+rVV10", "program": "dft", "energy_above_hull_meV_per_atom": 97, "magnetic_order": "none"}, "notes_on_the_results": {"notes": ["In this method it is a semimetal, whose few free carriers depend on how the Fermi level is smeared. Their plasma energy comes out about 0.6 eV (0.9 along b, 0.6 at 4° from c and 0.3 nearly perpendicular to the bc plane), which is too rough to count as a value, and the plasmon gets none either.", "Up to 8 eV, the mean ε₂ of the transitions between bands has a local peak of 14 at 4.2 eV. It is already over 1 at 0.3 eV, the lowest energy that is looked at, so no onset is given.", "At 633 nm, depending on the polarisation, the reflectance runs from 28 to 37%, a contrast of 9 points.", "Between 0.5 and 5 eV, a small sphere of it in water absorbs with its most prominent peak at 1.64 eV, where its cross-section for each volume is 7.1 μm² per μm³ and ε is 2.4 + 8.2i for the polarisation that absorbs most. By 5 eV that cross-section has risen further, to 31. The sphere's plasmon needs ε₁ near −3.5 and a small ε₂.", "From 5.18 eV to 6.91 eV, ε₁ is negative for one polarisation and positive for another, and that is the widest of several such stretches. But to count as hyperbolic it has to be larger in size than ε₂ in both, and no such range is 0.05 eV wide. Within that stretch it comes nearest at 6.33 eV, where ε is −2.7 + 8.6i along b and 3.7 + 12i at 8° from a.", "The remaining notes are on the crystal's structure and ground state.", "The crystal lies 97 meV per atom above another structure of this formula, a measured one (COD 9012193) in space group P6_3/mmc.", "The ground state's bands, in r²SCAN+rVV10, touch or overlap only slightly, and that functional can close a real gap."]}, "run_times": {"this_property": ["r²SCAN+rVV10 single point with independent-particle optics (6 atoms, 560 k-points, 280-point k-mesh for the optics, 95 bands, k·p interpolation between the k-points): 33 s on 16 vCPUs (Intel Xeon)."]}}